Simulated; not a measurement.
{"formula": "LaRhIrSnP", "space_group": "P4/nmm", "property": "Bader charges", "method": {"name": "r²SCAN, with Bader's analysis of the density", "program": "our DFT code", "known_error": "In our tests on over 100 crystals, our DFT code's and VASP's mean charges of an element differed by 0.01 e in the median, and by about 0.3 e at most, in perchlorates, where our DFT code's match a calculation with all the electrons."}, "notes": ["A Bader charge is not an oxidation state: in a salt it's usually smaller, and in an alloy it also counts how the atoms share the space.", "Our own script averages the atoms' charges, and gives any maximum of the density on a bond between two like atoms of a non-metal or metalloid to those atoms.", "Electrons between the atoms, as in an electride, count as an atom's unless the density has a maximum there.", "The values leave out spin–orbit coupling."], "values": {"mean_charges_e": {"La": 1.63, "Rh": -0.53, "Ir": -1.01, "Sn": 0.36, "P": -0.45}, "mean_basin_volumes_Å3": {"La": 21.0, "Rh": 18.1, "Ir": 23.2, "Sn": 19.4, "P": 16.4}}, "structure": {"origin_choice": 2, "cell": {"a": 4.408, "c": 10.089}, "sites": [["La", "2c", 0.25, 0.25, 0.2748], ["Rh", "2c", 0.25, 0.25, 0.591], ["Ir", "2a", 0.75, 0.25, 0], ["Sn", "2c", 0.25, 0.25, 0.8573], ["P", "2b", 0.75, 0.25, 0.5]], "relaxed_in": "r²SCAN", "starting_structure": "a calculated one from the Open Quantum Materials Database"}, "ground_state": {"method": "r²SCAN", "program": "our DFT code", "energy_above_hull_meV_per_atom": 59, "magnetic_order": "none"}, "run_times": {"this_property": ["Our DFT code, r²SCAN single point with Bader charges (10 atoms, 432 k-points): 46 s on 4 vCPUs (Intel Xeon)."]}}